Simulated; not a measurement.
{"formula": "GeSb2Te4", "space_group": "Pbam", "property": "surface energy and band edges", "of": {"face": "(1 1 0)", "termination": "Sb, with 2 Te at 1.21 Å beneath it as cut"}, "method": {"name": "r²SCAN+rVV10 on a slab, with HSE06 for the band edges that are marked so", "program": "dft", "known_error": "In our tests on ten faces, ionisation energies were on average 0.4 eV off in HSE06 and 0.8 in r²SCAN, and up to 1.1 and 1.7 too low (MgO), and seven faces' affinities 0.3 and 0.4 eV off on average, and up to 0.9 and 1.2; the surface energy is untested."}, "notes": ["Layers, chains or molecules can stay where the learned potential left them, with forces under the limit, so the outer atoms' moves are unsure.", "The cut breaks only long contacts, 6.0 Sb–Te (3.63 Å) per nm², for the two new faces together.", "The slab is bare and stoichiometric. A learned potential (PET-OMat) chose its cut and starting positions, from which r²SCAN+rVV10 relaxed it, with its middle held. A reconstruction may have been missed.", "The values leave out spin–orbit coupling.", "The remaining notes are on the crystal's structure and ground state.", "Without spin–orbit coupling, a narrow gap in r²SCAN+rVV10 of a compound of Sb, Te, Hg or Tl can be too wide as well as too narrow."], "caution": "The crystal's structure or ground state is in some doubt; see the notes after the results.", "values": {"surface_energy_J_per_m2": 0.2, "ionisation_energy_eV": 4.39, "electron_affinity_eV": 4.25, "ionisation_energy_hse06_eV": 4.47, "electron_affinity_hse06_eV": 4.12, "gap_at_face_eV": 0.14, "tensile_surface_stress_averaged_over_directions_N_per_m": 0.1, "outer_atoms_move_out_from_slab_middle_A": {"Sb": -0.03}}, "structure": {"cell": {"a": 8.022, "b": 14.026, "c": 4.152}, "sites": [["Ge", "2a", 0, 0, 0], ["Sb", "4h", 0.1686, 0.3593, 0.5], ["Te", "4g", 0.1021, 0.8003, 0], ["Te", "4h", 0.2444, 0.0512, 0.5]], "relaxed_in": "r²SCAN+rVV10", "starting_structure": "a calculated one from the Alexandria database", "slab": {"atoms": 42, "thickness_A": 20.9, "surface_cell": {"a": 4.15, "b": 16.16, "gamma": 90.0}}}, "ground_state": {"method": "r²SCAN+rVV10", "program": "dft", "energy_above_hull_meV_per_atom": 83, "magnetic_order": "none"}, "notes_on_the_results": {"notes": ["The remaining notes are on the crystal's structure and ground state.", "Another structure of this formula, one from Alexandria in space group R-3m, whose strongest bonds, judged by their lengths, form layers, lies 75 meV per atom below the crystal."]}, "run_times": {"this_property": ["The learned potential PET-OMat, first guess at the structure, which DFT may not use (14 atoms): 10 s on 4 vCPUs (AMD EPYC).", "The learned potential PET-OMat, screening and relaxations of candidate slabs, 3 runs (at most 128 atoms): from 42 s (1 face) to 8.3 min (14 faces) on 16 vCPUs, summing to 9.8 min.", "r²SCAN+rVV10 relaxation in a fixed cell, 6 runs (cell with vacuum): from 11 s (14 atoms, 18 k-points, 4 steps) to 70 s (28 atoms, 12 k-points, 9 steps) on 16 vCPUs (AMD EPYC), summing to 5.1 min.", "r²SCAN+rVV10 single point, 7 runs: from 13 s (14 atoms, 8 k-points, cell with vacuum) to 38 s (28 atoms, 8 k-points, cell with vacuum) on 4 vCPUs (AMD EPYC), summing to 2.9 min.", "r²SCAN+rVV10 single point, 5 runs (cell with vacuum): from 20 s (28 atoms, 14 k-points) to 40 s (42 atoms, 14 k-points) on 16 vCPUs (AMD EPYC), summing to 2.4 min.", "r²SCAN+rVV10 single point with band energies, 3 runs (cell with vacuum): from 49 s (28 atoms, 28 k-points, bands at 26 k-points) to 97 s (42 atoms, 14 k-points, bands at 21 k-points) on 16 vCPUs (AMD EPYC), summing to 3.6 min.", "r²SCAN+rVV10 single point with band energies, 2 runs (14 atoms, bands at 1 k-point): 16 s (32 k-points) and 16 s (40 k-points) on 4 vCPUs (AMD EPYC).", "HSE06 single point with band energies (14 atoms, 32 k-points, bands at 6 k-points): 47 s on 32 vCPUs (AMD EPYC).", "HSE06 single point with band energies, 2 runs (14 atoms, 32 k-points): 44 s (bands at 7 k-points) and 46 s (bands at 8 k-points) on 32 vCPUs (AMD EPYC).", "HSE06 single point, 3 runs (cell with vacuum): from 33 s (14 atoms, 8 k-points) to 2.1 min (28 atoms, 8 k-points) on 16 vCPUs (AMD EPYC), summing to 3.8 min.", "Together these used 8.0 vCPU-hours.", "These runs were for 3 cuts of its faces together."]}}